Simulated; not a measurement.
{"formula": "Sc3Co2Al", "space_group": "P4/mmm", "property": "plasma frequency and Fermi velocity", "method": {"name": "r²SCAN", "program": "The DFT code and BoltzTraP2 26.3.1", "known_error": "In our tests on 28 metals, its plasma frequencies missed the measured ones by 13% in the median and were mostly too high, most of all in the magnets Fe and FeSn, at 1.7 and 2.6 times the measured."}, "notes": ["BoltzTraP2 interpolated the bands from 272 irreducible k-points. The sums over the Fermi surface are at 300 K, without spin–orbit coupling. The plasma frequency is Drude's, unscreened. All electrons are taken to have one mean free path λ, which isn't calculated. Correlations that make electrons heavier are left out.", "These are the figures of the magnetic order that is given, and can change much with that order.", "The remaining notes are on the crystal's structure and ground state.", "r²SCAN can give a metal moments that are too large, or that the real one lacks, and can choose the wrong order."], "structure": {"cell": {"a": 3.215, "c": 9.835}, "sites": [["Sc", "1a", 0, 0, 0], ["Sc", "2g", 0, 0, 0.3105], ["Co", "2h", 0.5, 0.5, 0.1642], ["Al", "1d", 0.5, 0.5, 0.5]], "relaxed_in": "r²SCAN", "starting_structure": "a calculated one from the Alexandria database"}, "values": {"plasma_frequency_eV": 3.4, "rms_fermi_velocity_1e5_m_per_s": 4.46, "resistivity_times_mean_free_path_1e-16_ohm_m2": 20.2, "lowest_plasma_frequency_eV": 0.68, "highest_plasma_frequency_eV": 4.14, "resistivity_times_mean_free_path_along_best_axis_1e-16_ohm_m2": 13.8, "resistivity_times_mean_free_path_along_worst_axis_1e-16_ohm_m2": 297}, "ground_state": {"method": "r²SCAN", "program": "dft", "energy_above_hull_meV_per_atom": 0, "magnetic_order": "antiferromagnetic"}, "notes_on_the_results": {"notes": ["The plasma frequency is 4.14 eV in the ab plane and 0.68 along c, with a root mean square of 3.40. On their own k-mesh, these sums have 0.38 states per eV and atom at the Fermi level.", "The resistivity times λ is 13.8 × 10⁻¹⁶ Ω m² in the ab plane and 297 along c, with a harmonic mean of 20.2."]}, "run_times": {"this_property": ["r²SCAN single point with band energies, 5 runs (12 atoms, 484 k-points, spin-polarised): from 17 s (bands at 56 k-points) to 33 s (bands at 320 k-points) on 16 vCPUs (AMD EPYC), summing to 2.0 min.", "BoltzTraP2, band interpolation and Boltzmann transport, 3 runs (12 atoms, 14 bands): from 7 s (56 irreducible k-points) to 8 s (272 irreducible k-points) on 4 vCPUs (AMD EPYC), summing to 23 s.", "Together these used 34 vCPU-minutes."]}}